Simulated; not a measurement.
{"formula": "VNi2Ir2", "space_group": "C2/m", "property": "orbital make-up of the electronic states", "method": {"name": "r²SCAN, with Löwdin's projections of the states", "program": "our DFT code", "known_error": "In our tests on 61 crystals, our DFT code and VASP agreed within 0.05 eV on a centre and 1 point on a share nine times in ten, but another choice of orbitals often changes a share by 10 to 60% of itself, and typically moves a centre by 0.1 eV, or by 0.3 for an early metal's d and 0.7 for a metal's p."}, "notes": ["Our DFT code projects the states on free atoms' orbitals, made orthogonal by Löwdin's method, and our own script averages over energy, so counts and shares are approximate.", "A shell's centre is the mean energy of the middle 80% of its filled states, over all its element's atoms, and its marks are the means around their 10% and 90% points. Its count includes its share of the bonds, so a formally empty shell has one too.", "Energies are from the Fermi level, and states are counted down to −12 eV, or −17 for V 3d. A shell may have gaps between its marks, so its centre is a mean and needn't be a level. Weight in a distant band can pull a mark far out, and the centre too.", "Densities of states are of both spins, and are converged to about 5%, except beside narrow peaks and in dips. Those at the Fermi level are averaged over about 0.1 eV, so beside a steep edge they take in its tail.", "The rest of the states lies in shells that aren't named, such as most elements' outer s, or in no orbital, as between the atoms. Most metals' empty p shells aren't projected on, so their neighbours' counts and shares take in part of that weight.", "These states are calculated without spin–orbit coupling, which would split Ir 5d."], "caution": "The crystal's structure or ground state is in some doubt; see the notes after the results.", "structure": {"cell": {"a": 8.147, "b": 3.688, "c": 5.74, "beta": 133.55}, "sites": [["V", "2a", 0, 0, 0], ["Ni", "4i", 0.1982, 0, 0.591], ["Ir", "4i", 0.4047, 0, 0.2046]], "relaxed_in": "r²SCAN", "starting_structure": "a calculated one from the Alexandria database"}, "values": {"filled_shells": {"V 3d": {"electrons_per_atom": 3.9, "centre_eV": -2.51, "lower_mark_eV": -5.5, "upper_mark_eV": -0.4}, "Ni 3d": {"electrons_per_atom": 8.8, "centre_eV": -2.12, "lower_mark_eV": -4.3, "upper_mark_eV": -0.7}, "Ir 5d": {"electrons_per_atom": 7.9, "centre_eV": -3.82, "lower_mark_eV": -6.0, "upper_mark_eV": -1.0}}, "states_at_the_fermi_level_per_eV_per_atom": 1.27, "mean_states_per_eV_per_atom_in_ranges_from_the_fermi_level": {"−1.5 to 0 eV": 1.34, "−0.3 to 0 eV": 1.12, "0 to 0.3 eV": 1.24, "0 to 1.5 eV": 0.98}, "shares_at_the_fermi_level_percent": {"Ni 3d": 36, "Ir 5d": 31, "V 3d": 24, "the rest": 9}, "states_at_the_fermi_level_per_eV_per_atom_of_its_element": {"V 3d": 1.5, "Ni 3d": 1.15, "Ir 5d": 1.0}}, "ground_state": {"method": "r²SCAN", "program": "our DFT code", "energy_above_hull_meV_per_atom": 98, "magnetic_order": "ferromagnetic", "kind_of_order_is_decided_in_this_method": false}, "notes_on_the_results": {"notes": ["Within 1.5 eV of the Fermi level the density of states, per eV and atom and averaged over about 0.1 eV, is highest (1.87) at −1.20 eV. Within 1.5 eV of the Fermi level it is lowest (0.53) at +0.70 eV.", "The remaining notes are on the crystal's structure and ground state.", "The magnetic order is undecided, since the lowest states are too close to rank with confidence. DFT often gives a metal weak moments that the real one lacks, so this one's may not be real.", "Spin–orbit coupling takes the ground state's largest spin moment from 0.33 to 0.19 μB."]}, "run_times": {"this_property": ["Our DFT code, r²SCAN single point with density of states (5 atoms, 11×11×11 k-mesh, 21×21×21 k-mesh for the density of states, spin-polarised): 2.6 min on 16 vCPUs (Intel Xeon)."]}}